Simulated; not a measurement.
{"property": "formation energy and charge levels of a defect in a 2D semiconductor or insulator", "host": "monolayer HfS₂ (1T)", "formula": "HfS2", "defect": "In on a site of S", "symbol": "In_S", "series": ["Atoms on a site of S, in monolayer HfS₂, with what is put in changing", "Monolayers with In on the site of an anion, with the host changing"], "method": "Plane-wave PAW DFT in our DFT code, on a free-standing monolayer that repeats only in its plane, with no symmetry and no vibrations. r²SCAN+rVV10 made 64 rough relaxations in a cell of 36 sites at one k-point, from different sites, remade bonds, random moves and net spins, and from the lowest neutral shapes among 120 relaxations in the learned potential PET-MAD and in another. r²SCAN+rVV10 relaxed the lowest few at each charge in the main cell of 108 sites at Γ, and HSE06, which has no dispersion here, relaxed the lowest few of those, and each charge's shape at the next. r²SCAN+rVV10 also tried HSE06's lowest. rev-vdW-DF2 relaxed only r²SCAN+rVV10's lowest, or failing that HSE06's. Each of these three functionals has its own lattice, which is held. Forces were brought under 0.025 eV/Å. The charges from −2 to +2 were tried. The screened hybrid is a single point on HSE06's structure. It is r²SCAN with a share of exact exchange that follows the sheet's calculated screening, from 10% at short range to 100% at long range. Spin–orbit coupling is only in the values that name it, which are single points with any moment along the normal. Each listed charge's lowest state in the main cell was tested by our DFT code's search for lower electronic states. A charged cell is corrected to a lone defect by our own form of the dielectric-slab correction (after Komsa and others, Phys. Rev. X 4, 031044), with r²SCAN+rVV10's static polarisabilities and the far atoms' potentials. The large cell has 192 sites.", "lab_check_and_known_error": "This kind missed its lab check for levels, sites and ionisation energies, and passed it for the type of doping. The levels were measured by tunnelling in Mo and W dichalcogenides on substrates, while these sheets are free, and are themselves uncertain by 0.1 to 0.35 eV. With spin–orbit shifts added, HSE06's one-electron levels missed 21 measured depths by 0.30 eV on average (14% of the gap, against a mark of 10%), mostly by being shallower, and ordered 87% of clearly different pairs rightly. Its charge transition levels missed 12 by 0.29 eV (15%), the screened hybrid's by 0.27 (14%), and both ordered only 55% rightly. HSE06 had the measured type of doping in 24 of 26 cases, and the site, shape or spin in 10 of 14, some of them measured on thicker crystals, and two hosts' ionisation energies missed by 3% on average. Before doubtful measurements were set aside those were 25 of 29, 10 of 15 and, for three hosts, 6%. No formation energy was checked against a measurement. In r²SCAN+rVV10, and mostly in Mo and W dichalcogenides, a cell about twice as large moved formation energies and levels by 0.02 eV on average (under 1% of the mean energy or gap), though a shallow carrier's can move by 0.2. In that functional VASP repeated 49 formation energies to 0.02 eV on average (0.7% of their mean size), and 99 levels to under 0.01 eV (0.3% of the gap). In 59 cases from across this kind, a search with three times the starts found an HSE06 state that was over 0.1 eV lower (4% of a typical gap) at 10 of 195 charges, by up to 0.85 eV, though at none in a Mo or W dichalcogenide.", "definitions": "A defect counts as named while its guests stay near their sites and no other atom leaves its own by most of a bond. Other defects of the same atoms, such as swaps, weren't searched in full. Charge transition levels are thermodynamic, between the lowest shapes and spins found at each charge, and include the weakly screened energy of charging a sheet in vacuum. Of the band gaps, only the screened hybrid's and G₀W₀'s have that energy too, so a level just beyond another method's edge (a negative depth) can be inside a free sheet's gap. The screened hybrid's depths can be a few tenths of an eV too large, as its gap is mostly wider than G₀W₀'s and lacks spin–orbit coupling. A substrate or a dielectric would narrow the gap, and make donors and acceptors shallower. A carrier spreads over the cell if its mean weight on the outer half of the atoms is over 60% of that on all. A charge that is only such a carrier isn't counted, and a method that doesn't hold a charge has no value for its levels. A defect that is positive at mid-gap acts as a donor, and one that is negative as an acceptor, while a neutral one may still be a deep trap. There two charges are given where a level lies within 0.1 eV, and a neutral defect's spread carrier counts as given up. The screening length is 2π times the in-plane polarisability. One-electron levels are Kohn–Sham eigenvalues above that method's valence band, aligned by the far atoms with no charge correction. They're among the ten bands on either side of the last filled one, less those that spread over the cell. Without spin or spin–orbit coupling each holds two electrons. HSE06's solid reservoirs have r²SCAN+rVV10's cells, which are scaled to its own minimum unless they hold layers, chains or molecules. In a limit that is rich in one of the host's elements, the monolayer sets the other's, and no further compound is considered. A method in which the monolayer is unstable against its elements has no such limits. Heights count from the bent sheet, and nearest atoms are in Å from the defect's middle, with z along the normal. Moments are Hirshfeld's. A small v is a vacancy.", "notes": ["At the charge -1, r²SCAN+rVV10 didn't hold a further electron at the defect.", "At the charge -2, r²SCAN+rVV10 didn't hold a further electron at the defect.", "The charge +3 wasn't tried, and may be stable too."], "host_values": {"lattice_constants_Å": {"HSE06": [3.649], "r²SCAN+rVV10": [3.633], "rev-vdW-DF2": [3.629]}, "bonds_in_HSE06_Å": {"Hf–S": [2.55]}, "band_gap_eV": {"HSE06": 2.18, "screened hybrid": 3.05, "r²SCAN+rVV10": 1.63, "rev-vdW-DF2": 1.22, "r²SCAN+rVV10 with spin–orbit coupling": 1.56, "G₀W₀ from r²SCAN, on HSE06's structure": 3.04}, "valence_band_from_the_vacuum_eV": {"HSE06": -7.06, "screened hybrid": -7.5, "r²SCAN+rVV10": -6.71, "rev-vdW-DF2": -6.52, "r²SCAN+rVV10 with spin–orbit coupling": -6.64}, "static_screening_length_in_r²SCAN+rVV10_Å": 101.8, "carriers_trapped_by_the_perfect_sheet": {"about": "In the same cells and methods, the sheet with no defect was searched for a pair of holes or of electrons that traps itself, from joined atoms and broken bonds, and in HSE06 for a single carrier, from a few distortions. A positive depth means that they are lower trapped than in the band, and a negative one that the state is metastable. No barrier to trapping was calculated, and none of this was checked against a measurement.", "states": [{"carriers": "two holes", "structure_in_HSE06": "Of the host's atoms, these have drawn together: S–S from 3.65 to 2.09 Å. Of the host's atoms, these have drawn apart: Hf–S from 2.55 to 3.66 Å (×2). The sheet bends by 0.2 Å across the cell.", "transition": "(+2/0)", "above_the_valence_band_eV": {"HSE06": -0.27, "screened hybrid": 0.06, "r²SCAN+rVV10": -0.7}}]}, "formation_energy_eV_per_formula_unit": {"HSE06": -5.32, "r²SCAN+rVV10": -5.21, "rev-vdW-DF2": -4.72}}, "formation_energy_when_neutral_eV": {"caution": "Some of these results are doubtful; see the notes after them.", "from solid In (I4/mmm) and α-S": {"HSE06": 4.23, "r²SCAN+rVV10": 4.17, "rev-vdW-DF2": 3.49, "r²SCAN+rVV10 in the large cell": 4.25}, "on the two limits": "They are lower bounds, since a guest's own compounds with the host's elements may form first, which can raise them by several eV.", "Hf-rich, with In from solid In (I4/mmm)": {"HSE06": 1.57, "r²SCAN+rVV10": 1.57, "rev-vdW-DF2": 1.13}, "S-rich, with In from solid In (I4/mmm)": {"HSE06": 4.23, "r²SCAN+rVV10": 4.17, "rev-vdW-DF2": 3.49}, "notes_on_the_results": {"caution": ["A carrier spreads over the cell, so this value depends on the cell's size. In r²SCAN+rVV10 it moves by +0.17 eV from Γ to the zone's boundary."]}}, "charge_with_the_Fermi_level_at_mid_gap": {"HSE06": "+2", "screened hybrid": "+2", "r²SCAN+rVV10": "+2", "rev-vdW-DF2": "+2 or +1"}, "charges_stable_within_the_gap": {"HSE06": [2, 1, 0], "screened hybrid": [2, 1, 0]}, "charge_transition_levels": [{"transition": "(+2/+1)", "from_the_vacuum_eV": {"HSE06": -5.79, "screened hybrid": -5.8, "r²SCAN+rVV10": -5.79, "rev-vdW-DF2": -5.98, "r²SCAN+rVV10 with spin–orbit coupling": -5.79, "r²SCAN+rVV10 in the large cell": -5.78}, "above_the_valence_band_eV": {"HSE06": 1.26, "screened hybrid": 1.7, "r²SCAN+rVV10": 0.92, "rev-vdW-DF2": 0.54, "r²SCAN+rVV10 with spin–orbit coupling": 0.85, "r²SCAN+rVV10 in the large cell": 0.93}, "below_the_conduction_band_eV": {"HSE06": 0.92, "screened hybrid": 1.36, "r²SCAN+rVV10": 0.71, "rev-vdW-DF2": 0.68, "r²SCAN+rVV10 with spin–orbit coupling": 0.72, "r²SCAN+rVV10 in the large cell": 0.69}}, {"transition": "(+1/0)", "caution": "Some of these results are doubtful; see the notes after them.", "from_the_vacuum_eV": {"HSE06": -5.12, "screened hybrid": -5.1, "r²SCAN+rVV10": -5.29, "rev-vdW-DF2": -5.5, "r²SCAN+rVV10 with spin–orbit coupling": -5.28, "r²SCAN+rVV10 in the large cell": -5.27}, "above_the_valence_band_eV": {"HSE06": 1.93, "screened hybrid": 2.4, "r²SCAN+rVV10": 1.42, "rev-vdW-DF2": 1.02, "r²SCAN+rVV10 with spin–orbit coupling": 1.36, "r²SCAN+rVV10 in the large cell": 1.44}, "below_the_conduction_band_eV": {"HSE06": 0.25, "screened hybrid": 0.66, "r²SCAN+rVV10": 0.21, "rev-vdW-DF2": 0.2, "r²SCAN+rVV10 with spin–orbit coupling": 0.21, "r²SCAN+rVV10 in the large cell": 0.19}, "notes_on_the_results": {"caution": ["A carrier spreads over the cell, so this is a shallow, band-like level whose depth is mostly set by the cell's size, above all in the screened hybrid. In r²SCAN+rVV10 it moves by +0.04 eV from Γ to the zone's boundary."]}}], "agreement_of_the_methods": "HSE06, r²SCAN+rVV10 and rev-vdW-DF2 agree on the sign of the formation energy from the elements, and span 0.74 eV, or 17% of the largest. HSE06, screened hybrid, r²SCAN+rVV10 and rev-vdW-DF2 agree on its charge at mid-gap, though a level lies close to there. From the vacuum, the 4 functionals' (+2/+1) levels span 0.19 eV, or 9% of HSE06's gap. From the vacuum, the 4 functionals' (+1/0) levels span 0.40 eV, or 18% of HSE06's gap.", "states": [{"charge": 2, "method": "HSE06", "net_spin_μB": 1, "structure": "One In lies 1.49 Å outwards and 0.98 Å sideways from a site of S, with 2 S at 3.09 Å and 2 Hf at 3.76 Å. From it, that site's other neighbours are 1 Hf at 4.53 Å. The sheet bends by 0.3 Å across the cell.", "largest_moments_μB": ["In 0.31", "Hf 0.17", "Hf 0.17", "Hf 0.11"], "Bader_charges_e": ["In +0.55"], "one_electron_levels_in_the_gap_eV": {"HSE06": ["1.17: up, filled, 42% on Hf, 31% on In, 27% on S"], "r²SCAN+rVV10 with spin–orbit coupling": ["0.79: filled"]}, "charge_correction_eV": 2.09, "nearest_atoms": ["In 0.43 -0.24 2.67", "Hf -2.44 1.40 -0.43", "Hf -0.43 -2.05 -0.52", "Hf 1.56 1.39 -0.52", "S 3.08 0.25 1.17", "S 1.32 -2.80 1.17", "S 1.36 3.24 1.18", "S -2.13 -2.81 1.18", "S -2.21 3.28 1.22", "S -3.95 0.27 1.22", "S -2.25 -0.79 -1.67", "S -0.45 2.34 -1.67", "S 1.41 -0.82 -1.73"]}, {"charge": 1, "method": "HSE06", "net_spin_μB": 0, "structure": "One In lies 1.41 Å outwards and 0.85 Å sideways from a site of S, with 2 Hf at 3.63 Å. From it, that site's other neighbours are 1 Hf at 4.20 Å. The sheet bends by 0.3 Å across the cell.", "Bader_charges_e": ["In +0.45"], "one_electron_levels_in_the_gap_eV": {"HSE06": ["1.52: filled, 48% on Hf, 29% on In, 23% on S"], "r²SCAN+rVV10 with spin–orbit coupling": ["1.26 (×2): filled"]}, "charge_correction_eV": 0.53, "nearest_atoms": ["In 0.37 -0.21 2.58", "Hf -2.26 1.30 -0.34", "Hf 1.49 1.29 -0.53", "Hf -0.37 -1.94 -0.54", "S 1.36 -2.80 1.17", "S 3.11 0.22 1.17", "S 1.41 3.20 1.17", "S -2.06 -2.82 1.17", "S -2.12 3.25 1.26", "S -3.88 0.21 1.26", "S -0.42 2.36 -1.72", "S -2.25 -0.82 -1.72", "S 1.53 -0.88 -1.82"], "next_states_found": [{"higher_by_eV": {"HSE06": 0.28}, "net_spin_μB": 2, "structure": "One In lies 1.34 Å outwards and 0.93 Å sideways from a site of S, with 2 S at 3.06 Å and 2 Hf at 3.64 Å. From it, that site's other neighbours are 1 Hf at 4.38 Å. The sheet bends by 0.3 Å across the cell."}]}, {"charge": 0, "method": "HSE06", "net_spin_μB": 1, "structure": "One In lies 1.36 Å outwards and 0.86 Å sideways from a site of S, with 2 Hf at 3.59 Å. From it, that site's other neighbours are 1 Hf at 4.17 Å. The sheet bends by 0.3 Å across the cell.", "Bader_charges_e": ["In +0.38"], "electrons_spread_over_the_cell": 1, "one_electron_levels_in_the_gap_eV": {"HSE06": ["1.48: up, filled, 47% on Hf, 31% on In, 23% on S", "1.48: down, filled, 46% on Hf, 31% on In, 23% on S"], "r²SCAN+rVV10 with spin–orbit coupling": ["1.21 (×2): filled"]}, "nearest_atoms": ["In 0.00 0.43 2.54", "Hf 0.00 -2.61 -0.32", "Hf -1.87 0.64 -0.52", "Hf 1.87 0.64 -0.52", "S 1.75 2.58 1.17", "S -1.75 2.58 1.18", "S 3.48 -0.38 1.18", "S -3.48 -0.38 1.18", "S 1.75 -3.48 1.27", "S -1.76 -3.48 1.26", "S -1.84 -1.55 -1.71", "S 1.84 -1.55 -1.71", "S 0.00 1.76 -1.81"], "next_states_found": [{"higher_by_eV": {"HSE06": 0.25}, "net_spin_μB": 3, "structure": "One In lies 1.24 Å outwards and 0.90 Å sideways from a site of S, with 2 Hf at 3.55 Å. From it, that site's other neighbours are 1 Hf at 4.29 Å. The sheet bends by 0.3 Å across the cell."}]}], "lowest_neutral_shapes_of_the_search": [{"method": "r²SCAN+rVV10, roughly, in the small cell", "above_the_lowest_eV": 0.0, "net_spin_μB": 1, "structure": "One In lies 1.25 Å outwards and 0.85 Å sideways from a site of S, with 2 Hf at 3.48 and 3.51 Å. From it, that site's other neighbours are 1 Hf at 4.07 Å."}, {"method": "r²SCAN+rVV10, roughly, in the small cell", "above_the_lowest_eV": 0.01, "net_spin_μB": 1, "structure": "One In lies 1.23 Å outwards and 0.70 Å sideways from a site of S, with 2 Hf at 3.36 and 3.73 Å. From it, that site's other neighbours are 1 Hf at 3.82 Å."}, {"method": "r²SCAN+rVV10, roughly, in the small cell", "above_the_lowest_eV": 0.17, "net_spin_μB": 3, "structure": "One In lies 1.02 Å outwards and 0.77 Å sideways from a site of S, with 2 Hf at 3.32 and 3.42 Å. From it, that site's other neighbours are 1 Hf at 4.02 Å."}], "run_times": ["r²SCAN+rVV10 single point in our DFT code (36 atoms): 14 s on 4 vCPUs (AMD EPYC).", "r²SCAN+rVV10 rough relaxations of the search, up to eight in turn, in our DFT code, 16 runs (36 atoms): 36 to 1,545 s each on 4 vCPUs (AMD EPYC 9755).", "relaxations with a learned potential, and not DFT (36 atoms): 2 s on one shared H100.", "relaxations with the learned potential PET-MAD, and not DFT (36 atoms): 59 s on 16 vCPUs (AMD EPYC).", "r²SCAN+rVV10 single point in our DFT code, 5 runs (108 atoms): 43 to 203 s each on 16 vCPUs (AMD EPYC, Intel Xeon 6975P-C).", "r²SCAN+rVV10 relaxation in our DFT code, 11 runs (108 atoms): 173 to 2,130 s each on 16 vCPUs (AMD EPYC 9755, Intel Xeon 6975P-C).", "HSE06 single point in our DFT code (108 atoms): 17 s on one H200.", "HSE06 relaxation in our DFT code, 9 runs (108 atoms): 14 to 74 s each on one H100.", "HSE06 search for a lower electronic state in our DFT code, 3 runs (108 atoms): 48 to 56 s each on one H100.", "r²SCAN+rVV10 search for a lower electronic state in our DFT code, 3 runs (108 atoms): 457 to 935 s each on 16 vCPUs (Intel Xeon 6975P-C).", "screened hybrid single point in our DFT code (108 atoms): 38 s on one H200.", "screened hybrid single point with a search for a lower electronic state in our DFT code, 3 runs (108 atoms): 48 to 157 s each on one H100.", "rev-vdW-DF2 single point in our DFT code (108 atoms): 30 s on 16 vCPUs (AMD EPYC).", "rev-vdW-DF2 relaxation with a search for a lower electronic state in our DFT code, 3 runs (108 atoms): 141 to 529 s each on 16 vCPUs (AMD EPYC 9755, Intel Xeon 6975P-C).", "r²SCAN+rVV10 spin–orbit single point in our DFT code (108 atoms): 22 s on one H100.", "r²SCAN+rVV10 spin–orbit single point with a search for a lower electronic state in our DFT code, 3 runs (108 atoms): 20 to 52 s each on one H100.", "r²SCAN+rVV10 single point in our DFT code (192 atoms): 13 s on one H200.", "r²SCAN+rVV10 relaxation in our DFT code, 3 runs (192 atoms): 21 to 30 s each on one H100."]}